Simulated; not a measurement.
{"formula": "Nb3Rh2Pd", "space_group": "P4/mmm", "property": "orbital make-up of the electronic states", "method": {"name": "r²SCAN, with Löwdin's projections of the states", "program": "our DFT code", "known_error": "In our tests on 61 crystals, our DFT code and VASP agreed within 0.05 eV on a centre and 1 point on a share nine times in ten, but another choice of orbitals often changes a share by 10 to 60% of itself, and typically moves a centre by 0.1 eV, or by 0.3 for an early metal's d and 0.7 for a metal's p."}, "notes": ["Our DFT code projects the states on free atoms' orbitals, made orthogonal by Löwdin's method, and our own script averages over energy, so counts and shares are approximate.", "A shell's centre is the mean energy of the middle 80% of its filled states, over all its element's atoms, and its marks are the means around their 10% and 90% points. Its count includes its share of the bonds, so a formally empty shell has one too.", "Energies are from the Fermi level, and states are counted down to −12 eV, or −17 for Nb 4d. A shell may have gaps between its marks, so its centre is a mean and needn't be a level. Weight in a distant band can pull a mark far out, and the centre too.", "Densities of states are of both spins, and are converged to about 5%, except beside narrow peaks and in dips. Those at the Fermi level are averaged over about 0.1 eV, so beside a steep edge they take in its tail.", "The rest of the states lies in shells that aren't named, such as most elements' outer s, or in no orbital, as between the atoms. Most metals' empty p shells aren't projected on, so their neighbours' counts and shares take in part of that weight."], "values": {"filled_shells": {"Nb 4d": {"electrons_per_atom": 4.1, "centre_eV": -2.37, "lower_mark_eV": -4.8, "upper_mark_eV": -0.4}, "Rh 4d": {"electrons_per_atom": 8.2, "centre_eV": -3.01, "lower_mark_eV": -4.7, "upper_mark_eV": -1.1}, "Pd 4d": {"electrons_per_atom": 9.2, "centre_eV": -3.7, "lower_mark_eV": -5.1, "upper_mark_eV": -1.9}}, "states_at_the_fermi_level_per_eV_per_atom": 0.78, "mean_states_per_eV_per_atom_in_ranges_from_the_fermi_level": {"−1.5 to 0 eV": 1.01, "−0.3 to 0 eV": 0.82, "0 to 0.3 eV": 0.77, "0 to 1.5 eV": 0.72}, "shares_at_the_fermi_level_percent": {"Nb 4d": 65, "Rh 4d": 17, "Pd 4d": 5, "the rest": 12}, "states_at_the_fermi_level_per_eV_per_atom_of_its_element": {"Nb 4d": 1.03, "Rh 4d": 0.4, "Pd 4d": 0.25}}, "structure": {"cell": {"a": 2.827, "c": 11.854}, "sites": [["Nb", "1a", 0, 0, 0], ["Nb", "2g", 0, 0, 0.3262], ["Rh", "2h", 0.5, 0.5, 0.165], ["Pd", "1d", 0.5, 0.5, 0.5]], "relaxed_in": "r²SCAN", "starting_structure": "a calculated one from the Alexandria database"}, "ground_state": {"method": "r²SCAN", "program": "our DFT code", "energy_above_hull_meV_per_atom": 20, "magnetic_order": "none"}, "notes_on_the_results": {"notes": ["Within 1.5 eV of the Fermi level the density of states, per eV and atom and averaged over about 0.1 eV, is highest (1.28) at −0.80 eV. Within 1.5 eV of the Fermi level it is lowest (0.53) at +0.90 eV."]}, "run_times": {"this_property": ["Our DFT code, r²SCAN single point with density of states (6 atoms, 507 k-points, 3,174-point k-mesh for the density of states): 33 s on 4 vCPUs (AMD EPYC)."]}}